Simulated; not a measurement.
{"material": "amorphous SiO₂/largely crystalline HfO₂ with an oxide layer of Tl", "family": "dipole layers between amorphous silica and largely crystalline hafnia", "design": {"dopant": "Tl", "codopant": null, "share": 50}, "added_cations_1e14_per_cm2": {"Tl": 7.26}, "method": "Learned potentials made this structure. NEP89 quenched the two films, and PET-MAD relaxed them, and then, with every mass set to 25 u, melted the middle of the stack at 5000 K, held it at 3200 K for 4.5 ps, cooled it to 1400 K in 9 ps and then to 100 K, and relaxed it. r²SCAN at 500 eV (PAW, Γ point, dipole correction) then relaxed it for up to 12 steps, towards 0.12 eV/Å. Atoms tagged 0 stayed where the potentials put them, and those tagged 2 moved as one body. The undoped stacks' and crystalline oxides' values were calculated beforehand in the DFT code, with the same PAW files. A threshold shift is the vacuum step of a blank, which is the same stack with a layer of HfO₂, less this stack's.", "check_against_measurements": "This method missed its check: for six elements, differences between mean shifts were 0.32 V off, where 0.25 was allowed and predicting no change gives 0.44. That supports a large change's direction, and not its size. The other quantities are unchecked. No measured shift was compared for Tl.", "limits": "There is no silicon channel, gate metal or fixed charge, and the layer was put at the interface by hand. The potentials have no explicit long-range electrostatics. PET-MAD's energies favour large dipoles more than r²SCAN's do, so it probably exaggerates differences between layers. The slab's free faces can set its gap. The melt's height is fixed by an assumed volume for each oxide, which the added thickness mostly repeats.", "note": "This is one small glass. Its step scatters from glass to glass by 0.6 to 1.2 V, depending on the layer, so only the mean of many is a prediction. A state's shares are as the DFT code divides it among the atoms, and another division would give other shares.", "zero_of_the_shifts": "The blank only adds HfO₂ to HfO₂, which should shift nothing, yet its vacuum step lies 0.26 ± 0.05 V from that of the stack with no layer, for an unknown cause. So the zero of these shifts is unsure by about that much, and those from the blank were mostly more negative than the measured ones.", "threshold_shift_of_all_cells_V": {"mean": -1.111, "standard_error": 0.082, "cells": 122, "mean_from_the_stack_with_no_layer": -0.859}, "r2SCAN": {"vacuum_step_hafnia_less_silica_eV": -0.139, "slab_gap_eV": 3.368, "highest_filled_state_shares": {"O": 0.76, "Si": 0.0, "Hf": 0.03, "Tl": 0.2}, "lowest_empty_state_shares": {"O": 0.31, "Si": 0.02, "Hf": 0.03, "Tl": 0.64}, "threshold_shift_V": -1.323, "largest_force_left_eV_per_angstrom": 0.271, "dopants": {"Tl": {"effective_coordination_number": 3.56, "oxygen_bond_angstrom": 2.666, "share_of_its_oxygens_on_Si": 0.52, "share_of_its_oxygens_on_Hf": 0.6}}, "Si_O_Si_bridges": 45, "oxygens_on_one_Si": 6, "O_O_bonds": 0}, "structure_from_the_learned_potentials": {"cell_angstrom": [10.5, 10.5, 29.0], "elements": "O Si O O O O O O O O O O O Si Si Si O O Si Si O O O O Si Si O Si Si O Si O Si O O O O Si O Si Si O O O Si O O O O O Si O O O O O O O Si O Si O Si O O Si Si Si Si O O O Hf O O Hf Hf O O O O O O O O O O O O Hf O O O Hf O Hf O O O O O O Hf O Hf O O Hf Hf Hf O O Hf O O O Hf Hf O O O O Hf O Hf Hf O Hf O Hf O Hf O O Hf Hf O O O Hf O O O Hf Tl O Tl O Tl O Tl O Tl Tl Tl Tl", "tags": "011001110001000011001101111100011001001110000010100101100001111000110011111211222221112122211112112122211122112122221122112121221122211222111212111111111111", "positions_angstrom": [[9.02, 7.674, 6.025], [1.823, 8.852, 12.338], [3.921, 8.068, 10.02], [6.569, 7.898, 8.634], [5.704, 0.952, 7.676], [3.411, 9.226, 12.342], [8.089, 8.062, 10.643], [2.26, 1.383, 10.171], [7.184, 9.766, 6.087], [5.627, 4.313, 5.459], [6.888, 3.154, 7.343], [0.059, 2.215, 11.418], [9.786, 10.264, 5.984], [10.114, 6.482, 6.363], [3.222, 9.884, 6.305], [6.782, 3.162, 5.715], [9.76, 4.55, 12.537], [10.124, 6.697, 14.108], [4.653, 4.762, 6.724], [9.652, 3.538, 5.999], [6.013, 6.254, 10.494], [1.625, 7.663, 11.183], [3.261, 10.345, 7.857], [5.857, 2.351, 9.747], [6.866, 7.3, 11.496], [2.326, 7.948, 9.678], [4.725, 0.083, 10.53], [10.338, 5.089, 13.99], [9.175, 4.836, 8.621], [6.327, 1.685, 5.224], [5.993, 0.391, 6.152], [7.197, 10.396, 9.82], [4.485, 9.109, 11.136], [0.166, 2.249, 5.858], [3.303, 5.57, 6.3], [1.404, 4.538, 14.01], [5.41, 5.811, 7.69], [2.508, 6.942, 6.717], [5.84, 8.55, 11.796], [2.396, 3.843, 12.87], [7.665, 8.931, 9.293], [2.224, 7.022, 8.309], [3.272, 8.268, 6.224], [9.987, 6.098, 7.955], [8.67, 9.215, 6.515], [1.891, 0.118, 5.683], [1.741, 9.436, 9.542], [4.352, 3.371, 7.561], [6.631, 1.249, 12.04], [10.084, 5.055, 5.552], [0.534, 0.724, 6.387], [9.846, 4.362, 9.993], [1.067, 7.062, 6.005], [1.086, 10.322, 12.081], [3.912, 4.21, 13.143], [8.748, 9.251, 8.137], [8.274, 3.358, 5.143], [9.363, 3.619, 7.582], [5.638, 2.512, 8.149], [2.288, 2.169, 12.761], [6.138, 0.916, 10.565], [7.203, 6.546, 12.828], [0.081, 3.867, 11.314], [4.597, 10.316, 5.584], [0.81, 0.624, 8.016], [6.348, 6.304, 8.89], [1.451, 1.353, 11.617], [0.471, 7.812, 15.01], [2.168, 0.381, 8.906], [7.698, 5.417, 8.885], [1.531, 8.305, 13.818], [1.65, 4.297, 11.451], [10.399, 7.452, 18.028], [10.4, 9.18, 15.67], [7.212, 0.902, 19.834], [1.979, 0.745, 23.424], [2.026, 9.838, 19.726], [9.46, 4.35, 15.107], [3.728, 7.143, 23.856], [3.728, 9.95, 23.796], [7.227, 9.952, 23.804], [7.23, 1.894, 23.855], [3.729, 4.701, 23.802], [1.427, 8.87, 17.996], [7.236, 3.7, 20.107], [2.397, 0.672, 17.504], [8.968, 4.748, 21.848], [0.115, 1.555, 15.835], [8.977, 7.469, 22.04], [8.978, 0.747, 23.426], [5.477, 9.996, 21.843], [9.145, 9.22, 18.19], [0.423, 0.643, 19.29], [5.453, 10.094, 19.656], [0.238, 8.774, 20.263], [1.979, 5.995, 23.429], [3.621, 0.752, 19.914], [3.512, 5.838, 19.307], [8.967, 9.996, 21.842], [1.021, 6.924, 16.25], [7.226, 4.703, 23.81], [5.477, 4.747, 21.847], [5.48, 0.746, 23.428], [8.616, 7.135, 16.934], [5.213, 4.878, 19.683], [3.794, 8.798, 20.157], [3.728, 1.891, 23.854], [0.229, 3.332, 22.328], [9.184, 2.792, 16.363], [1.968, 4.592, 19.643], [1.976, 4.743, 21.846], [8.618, 3.896, 17.948], [3.73, 8.581, 22.325], [1.979, 2.217, 22.037], [5.479, 7.468, 22.043], [1.976, 9.992, 21.841], [0.369, 0.158, 17.201], [9.122, 4.762, 19.695], [0.226, 9.951, 23.794], [0.229, 7.143, 23.854], [8.894, 6.705, 19.488], [0.186, 3.606, 20.257], [0.229, 8.58, 22.324], [5.87, 8.965, 17.985], [7.228, 3.337, 22.331], [9.066, 10.415, 19.769], [7.23, 7.145, 23.857], [3.729, 3.332, 22.328], [0.532, 5.704, 18.772], [7.013, 2.344, 18.388], [0.23, 1.892, 23.853], [8.977, 5.998, 23.432], [5.481, 2.219, 22.042], [6.297, 6.11, 18.633], [7.39, 7.698, 18.494], [5.48, 5.996, 23.432], [8.979, 2.22, 22.04], [0.227, 4.702, 23.799], [5.278, 3.515, 18.191], [3.64, 2.072, 18.45], [3.679, 3.391, 20.222], [1.978, 7.466, 22.039], [2.27, 3.517, 17.983], [7.228, 8.586, 22.328], [4.513, 6.545, 13.744], [8.906, 1.238, 17.887], [3.094, 5.387, 16.598], [5.4, 1.032, 18.041], [3.621, 9.059, 16.578], [7.233, 8.863, 20.21], [8.573, 10.367, 12.749], [7.294, 2.34, 16.159], [6.968, 4.138, 12.231], [7.366, 10.131, 16.138], [5.077, 1.95, 14.102], [7.239, 5.638, 15.746]]}, "structure_after_r2SCAN": {"cell_angstrom": [10.5, 10.5, 29.0], "elements": "O Si O O O O O O O O O O O Si Si Si O O Si Si O O O O Si Si O Si Si O Si O Si O O O O Si O Si Si O O O Si O O O O O Si O O O O O O O Si O Si O Si O O Si Si Si Si O O O Hf O O Hf Hf O O O O O O O O O O O O Hf O O O Hf O Hf O O O O O O Hf O Hf O O Hf Hf Hf O O Hf O O O Hf Hf O O O O Hf O Hf Hf O Hf O Hf O Hf O O Hf Hf O O O Hf O O O Hf Tl O Tl O Tl O Tl O Tl Tl Tl Tl", "tags": "011001110001000011001101111100011001001110000010100101100001111000110011111211222221112122211112112122211122112122221122112121221122211222111212111111111111", "positions_angstrom": [[9.02, 7.674, 6.025], [1.814, 8.718, 12.308], [3.928, 8.105, 9.982], [6.569, 7.898, 8.634], [5.704, 0.952, 7.676], [3.397, 9.108, 12.356], [8.096, 8.023, 10.631], [2.328, 1.344, 10.172], [7.184, 9.766, 6.087], [5.627, 4.313, 5.459], [6.888, 3.154, 7.343], [0.052, 2.008, 11.242], [9.786, 10.264, 5.984], [10.114, 6.482, 6.363], [3.222, 9.884, 6.305], [6.782, 3.162, 5.715], [9.611, 4.116, 12.504], [10.036, 6.39, 13.758], [4.653, 4.762, 6.724], [9.652, 3.538, 5.999], [6.002, 6.255, 10.486], [1.628, 7.585, 11.113], [3.261, 10.345, 7.857], [5.851, 2.323, 9.743], [6.88, 7.28, 11.513], [2.336, 7.951, 9.656], [4.72, 0.084, 10.613], [10.198, 4.771, 13.894], [9.175, 4.836, 8.621], [6.327, 1.685, 5.224], [5.993, 0.391, 6.152], [7.167, 10.378, 9.803], [4.49, 9.084, 11.154], [0.166, 2.249, 5.858], [3.303, 5.57, 6.3], [1.273, 4.277, 13.98], [5.41, 5.811, 7.69], [2.508, 6.942, 6.717], [5.852, 8.536, 11.782], [2.326, 3.704, 12.833], [7.668, 8.917, 9.311], [2.224, 7.022, 8.309], [3.272, 8.268, 6.224], [9.987, 6.098, 7.955], [8.67, 9.215, 6.515], [1.891, 0.118, 5.683], [1.725, 9.427, 9.517], [4.352, 3.371, 7.561], [6.663, 1.278, 12.045], [10.084, 5.055, 5.552], [0.534, 0.724, 6.387], [9.832, 4.302, 9.962], [1.067, 7.062, 6.005], [1.105, 10.198, 12.05], [3.813, 4.164, 13.07], [8.748, 9.251, 8.137], [8.274, 3.358, 5.143], [9.363, 3.619, 7.582], [5.638, 2.512, 8.149], [2.238, 2.039, 12.742], [6.15, 0.894, 10.595], [7.184, 6.542, 12.855], [0.02, 3.663, 11.243], [4.597, 10.316, 5.584], [0.81, 0.624, 8.016], [6.348, 6.304, 8.89], [1.462, 1.229, 11.578], [0.269, 7.472, 14.757], [2.168, 0.381, 8.906], [7.698, 5.417, 8.885], [1.458, 8.081, 13.739], [1.56, 4.153, 11.427], [10.061, 7.089, 17.81], [10.02, 8.813, 15.285], [6.82, 0.418, 19.342], [1.609, 0.182, 22.997], [1.68, 9.22, 19.344], [9.297, 4.129, 15.048], [3.358, 6.58, 23.429], [3.358, 9.387, 23.37], [6.857, 9.389, 23.377], [6.86, 1.331, 23.428], [3.359, 4.138, 23.375], [1.094, 8.572, 17.508], [6.848, 3.167, 19.687], [1.983, 0.505, 16.778], [8.599, 4.184, 21.421], [-0.432, 1.046, 15.236], [8.608, 6.906, 21.614], [8.608, 0.184, 23.0], [5.107, 9.432, 21.416], [8.737, 8.811, 17.824], [0.111, 0.098, 18.95], [5.051, 9.599, 19.201], [-0.031, 8.045, 19.761], [1.609, 5.432, 23.002], [3.166, 0.18, 19.285], [3.158, 5.344, 19.025], [8.598, 9.433, 21.416], [0.669, 6.563, 16.028], [6.856, 4.14, 23.383], [5.108, 4.184, 21.42], [5.11, 0.183, 23.001], [8.165, 6.822, 16.504], [4.847, 4.339, 19.3], [3.445, 8.258, 19.767], [3.358, 1.328, 23.427], [-0.141, 2.769, 21.902], [8.836, 2.377, 15.993], [1.579, 4.108, 19.246], [1.606, 4.18, 21.419], [8.176, 3.499, 17.549], [3.36, 8.018, 21.899], [1.609, 1.654, 21.61], [5.109, 6.905, 21.616], [1.606, 9.429, 21.414], [0.085, -0.172, 16.806], [8.752, 4.276, 19.291], [-0.144, 9.388, 23.367], [-0.14, 6.58, 23.427], [8.475, 6.219, 19.048], [-0.191, 3.079, 19.813], [-0.141, 8.017, 21.898], [5.425, 8.45, 17.594], [6.859, 2.774, 21.904], [8.667, 10.036, 19.349], [6.86, 6.582, 23.43], [3.359, 2.769, 21.901], [0.159, 5.284, 18.466], [6.624, 1.88, 17.916], [-0.14, 1.329, 23.426], [8.607, 5.434, 23.005], [5.111, 1.656, 21.616], [5.895, 5.611, 18.268], [6.942, 7.218, 18.134], [5.11, 5.433, 23.005], [8.609, 1.657, 21.613], [-0.142, 4.138, 23.373], [4.907, 3.061, 17.724], [3.254, 1.658, 17.947], [3.303, 2.829, 19.775], [1.609, 6.903, 21.612], [1.943, 3.179, 17.529], [6.858, 8.023, 21.902], [4.398, 6.426, 13.684], [8.705, 0.926, 17.545], [2.88, 5.205, 16.393], [5.009, 0.573, 17.567], [3.548, 9.139, 15.941], [6.836, 8.379, 19.8], [8.932, 10.584, 12.942], [6.966, 1.946, 15.723], [6.554, 3.991, 12.133], [7.509, 8.887, 15.368], [5.146, 1.349, 14.203], [6.92, 5.149, 15.424]]}, "run_times": ["melt and quench of 2 cells with the learned potential PET-MAD, 64 runs (156 atoms): 1,839 to 5,260 s each on 4 vCPUs (AMD EPYC, Intel Xeon).", "r²SCAN relaxation, 122 runs (156 atoms): 89 to 1,435 s each on 16 vCPUs (AMD EPYC, Intel Xeon).", "HSE06 single point, 4 runs (156 atoms): 441 to 870 s each on 16 vCPUs (AMD EPYC, Intel Xeon)."]}